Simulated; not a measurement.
{"formula": "Fe7(P6TeO24)(PO4)6", "space_group": "P1", "property": "orbital make-up of the electronic states", "method": {"name": "r²SCAN+U (U = 2.5 eV on Fe), with Löwdin's projections of the states", "program": "our DFT code", "known_error": "In our tests on eleven compounds of Cr to Ni, VASP's U, which acts on other orbitals than our DFT code's, gave the d states 1 to 9 points more of the valence edge, in one made the lowest empty state another band's, and moved the d states' centre up by up to 0.4 eV and the anion's p down by up to 0.6 in the five where those were compared, while another choice of orbitals often changes a share by 10 to 60% of itself."}, "notes": ["Our DFT code projects the states on free atoms' orbitals, made orthogonal by Löwdin's method, and our own script averages over energy, so counts and shares are approximate.", "A shell's centre is the mean energy of the middle 80% of its filled states, over all its element's atoms, and its marks are the means around their 10% and 90% points. Its count includes its share of the bonds, so a formally empty shell has one too.", "What a shell has below the lowest energy that is counted, as in the 2s bands of N, O and F, is left out, so its count can be short.", "Energies are from the valence-band top, and states are counted down to −12 eV, or −17 for Te 5s. A shell may have gaps between its marks, so its centre is a mean and needn't be a level. Weight in a distant band can pull a mark far out, and the centre too.", "The U lowers the filled states of the shell that it acts on and raises the empty ones, so these figures depend on its size.", "The shares of the highest filled and the lowest empty state are means over any states that are degenerate with them. Those within 0.3 eV can differ, since a flatter band nearby can outweigh that state.", "The rest of the states lies in shells that aren't named, such as most elements' outer s, or in no orbital, as between the atoms. Most metals' empty p shells aren't projected on, so their neighbours' counts and shares take in part of that weight.", "These states are calculated without spin–orbit coupling, which would split Te 5p.", "The remaining notes are on the crystal's structure and ground state.", "In our tests on oxides, the gap in r²SCAN with a U missed measured ones by 0.5 eV on average, and was about as often too wide as too narrow.", "r²SCAN+U can choose the wrong magnetic order, or give one to a crystal that really has none."], "caution": "The crystal's structure or ground state is in some doubt; see the notes after the results.", "structure": {"cell": {"a": 8.573, "b": 8.376, "c": 11.848, "alpha": 91.03, "beta": 90.24, "gamma": 89.56}, "sites": [["Fe", "1a", 0, 0, 0], ["Fe", "1a", -0.0078, 0.5044, 0.2605], ["Fe", "1a", 0.4333, 0.4981, 0.5047], ["Fe", "1a", 0.4385, 0.9968, 0.7638], ["Fe", "1a", 0.4908, 1.0098, 0.2638], ["Fe", "1a", 0.9418, 1.006, 0.5025], ["Fe", "1a", 0.9363, 0.5023, 0.7712], ["P", "1a", 0.0721, 0.6345, 0.5352], ["P", "1a", 0.0751, 0.1494, 0.7374], ["P", "1a", 0.2171, 0.2141, 0.3918], ["P", "1a", 0.22, 0.7188, 0.8834], ["P", "1a", 0.3494, 0.6458, 0.2332], ["P", "1a", 0.3501, 0.1452, 0.0297], ["P", "1a", 0.5749, 0.8609, 0.5145], ["P", "1a", 0.5861, 0.3614, 0.7329], ["P", "1a", 0.7107, 0.2915, 0.3754], ["P", "1a", 0.7225, 0.7827, 0.8769], ["P", "1a", 0.8519, 0.3585, 0.0208], ["P", "1a", 0.847, 0.8627, 0.2297], ["Te", "1a", 0.4977, 0.5013, 0.9967], ["O", "1a", 0.0303, 0.0368, 0.8338], ["O", "1a", 0.0247, 0.6004, 0.4133], ["O", "1a", 0.0814, 0.3227, 0.7783], ["O", "1a", 0.038, 0.8082, 0.5697], ["O", "1a", 0.0966, 0.3148, 0.3288], ["O", "1a", 0.1462, 0.0686, 0.4452], ["O", "1a", 0.1559, 0.8205, 0.9799], ["O", "1a", 0.0976, 0.6524, 0.8022], ["O", "1a", 0.1774, 0.1303, 0.0508], ["O", "1a", 0.193, 0.5817, 0.1975], ["O", "1a", 0.2378, 0.088, 0.7054], ["O", "1a", 0.2505, 0.6236, 0.549], ["O", "1a", 0.2993, 0.5655, 0.9387], ["O", "1a", 0.3292, 0.1664, 0.2953], ["O", "1a", 0.2935, 0.3149, 0.4859], ["O", "1a", 0.3418, 0.8023, 0.815], ["O", "1a", 0.3865, 0.3277, 0.0592], ["O", "1a", 0.3481, 0.8231, 0.2598], ["O", "1a", 0.406, 0.55, 0.3349], ["O", "1a", 0.3969, 0.1076, 0.9096], ["O", "1a", 0.502, 0.4858, 0.6642], ["O", "1a", 0.4749, 0.8879, 0.6179], ["O", "1a", 0.4555, 0.0439, 0.1057], ["O", "1a", 0.4716, 0.6181, 0.135], ["O", "1a", 0.5101, 0.9718, 0.4228], ["O", "1a", 0.542, 0.387, 0.8612], ["O", "1a", 0.54, 0.1929, 0.7009], ["O", "1a", 0.5683, 0.6839, 0.4763], ["O", "1a", 0.5951, 0.6911, 0.9471], ["O", "1a", 0.6361, 0.1959, 0.2773], ["O", "1a", 0.5979, 0.3458, 0.4671], ["O", "1a", 0.6427, 0.923, 0.8213], ["O", "1a", 0.6818, 0.411, 0.0625], ["O", "1a", 0.6688, 0.8763, 0.2276], ["O", "1a", 0.7456, 0.8982, 0.5391], ["O", "1a", 0.7654, 0.3631, 0.7282], ["O", "1a", 0.7816, 0.676, 0.7789], ["O", "1a", 0.7822, 0.4347, 0.3173], ["O", "1a", 0.8436, 0.8361, 0.9611], ["O", "1a", 0.8324, 0.1893, 0.4341], ["O", "1a", 0.8497, 0.1862, -0.0204], ["O", "1a", 0.889, 0.6926, 0.1978], ["O", "1a", 0.8992, 0.478, 0.9313], ["O", "1a", 0.9072, 0.9049, 0.3494], ["O", "1a", 0.9552, 0.3798, 0.1233], ["O", "1a", 0.98, 0.5214, 0.6096], ["O", "1a", 0.9609, 0.1268, 0.641], ["O", "1a", 0.9314, 0.984, 0.1576]], "relaxed_in": "r²SCAN+U (U = 2.5 eV on Fe)", "starting_structure": "a calculated one from the Materials Project"}, "values": {"filled_shells": {"Fe 3d": {"electrons_per_atom": 5.6, "centre_eV": -5.68, "lower_mark_eV": -7.7, "upper_mark_eV": -1.8}, "P 3p": {"electrons_per_atom": 1.0, "centre_eV": -4.96, "lower_mark_eV": -7.2, "upper_mark_eV": -2.2}, "Te 5s": {"electrons_per_atom": 0.7, "centre_eV": -12.07, "lower_mark_eV": -12.7, "upper_mark_eV": -4.7}, "Te 5p": {"electrons_per_atom": 1.3, "centre_eV": -8.2, "lower_mark_eV": -9.7, "upper_mark_eV": -3.4}, "O 2p": {"electrons_per_atom": 4.9, "centre_eV": -2.91, "lower_mark_eV": -6.8, "upper_mark_eV": -0.6}}, "shares_within_0.3_eV_of_the_valence_band_top_percent": {"O 2p": 94, "Fe 3d": 4, "the rest": 2}, "shares_within_0.3_eV_of_the_conduction_band_bottom_percent": {"O 2p": 93, "Fe 3d": 5, "the rest": 2}, "shares_of_the_highest_filled_state_percent": {"O 2p": 95, "Fe 3d": 3, "the rest": 2}, "shares_of_the_lowest_empty_state_percent": {"O 2p": 89, "Fe 3d": 8, "the rest": 2}}, "ground_state": {"method": "r²SCAN+U", "program": "our DFT code", "energy_above_hull_meV_per_atom": 141, "magnetic_order": "ferrimagnetic"}, "notes_on_the_results": {"notes": ["The remaining notes are on the crystal's structure and ground state.", "The crystal's relaxation moved far from the starting structure.", "The electrons with a U may settle in several states, and this is the lowest that a search found in this cell.", "The ground state's band edges weren't searched for again with spin–orbit coupling, so its gap with that may be too wide."]}, "run_times": {"this_property": ["Our DFT code, r²SCAN+U single point with density of states (68 atoms, 48 k-points, 245-point k-mesh for the density of states, spin-polarised): 34 min on 16 vCPUs (Intel Xeon)."]}}